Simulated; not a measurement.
{"step": "Al(CH3)2ClF* → Al(CH3)2F* + Cl*", "face": "RuAl(100)", "about": "Part of a network of reactions for the thermal atomic layer deposition of RuAl on itself. The slab was cut from the crystal at rev-vdW-DF2's lattice (a = 2.993 Å), and is 8.8 Å thick, with its lowest 57% of atoms held and Al outermost. In rev-vdW-DF2 it had the lowest surface energy of 8 endings of 5 low-index faces that aren't polar, each in its smallest cell, at chemical potentials midway between those of the film's equilibria with its two neighbouring solids. In rev-vdW-DF2's tests of this slab with Cl, CO and an adatom, a finer k-mesh than the energies' moved an energy of adsorption by up to 0.02 eV (0.9%), a wider cell (where the site was the same) by 0.02 eV (0.9%), and more held layers by 0.02 eV (1.2%), where the percentages are of those energies' mean size.", "method": "Plane-wave PAW DFT in our DFT code. rev-vdW-DF2 made the structures and vibrations, from starts that learned potentials proposed, and r²SCAN+rVV10, optB88-vdW and RPBE are single points on those structures. optB88-vdW is close kin to rev-vdW-DF2, so their agreement shows little, and RPBE has no dispersion, so it binds large fragments too weakly. A star marks what is adsorbed. Each fragment is alone in its cell on a clean face, where a film that grows is crowded and rough. Energies are electronic, with no zero-point energy unless they say so. The slab is Al48Ru36, with its lowest 48 atoms held, in a cell of 1.07 nm² by 25 Å, with a dipole correction. Its k-mesh is 2×2 shifted for structures and 3×3 for energies, which are extrapolated from a Gaussian smearing of 0.2 eV. Each energy had a search for lower electronic states. rev-vdW-DF2's also tested for a magnet, and the other methods have spin only where it found one. Wavenumbers are with the slab held still, so by the reduced mass the stretch of a bond to one of its atoms is too low, by up to about half where that atom is much the lighter. Reactants and products are each at their lowest found, and apart, from runs that aren't among those timed here. Atoms count as bonded within 1.22 times the sum of their covalent radii plus 0.1 Å, and hollows of different stacking aren't told apart.", "search": "The learned potential PET-MAD began 18 scans and 40 guesses with the bonds half made, and refined the lowest, which it also tried at 24 other places. Another learned potential climbed from 32 copies of the lowest tops. DFT tried 4 of the lowest paths, and a lower one may exist. Moves between sites and conformers are taken to be faster than the step. One calculator jumped between all these structures, which is the likely cause of any warning on its trajectory's energy.", "known_errors": ["Against 15 barriers of small molecules on Ru, Rh, Ir and NiAl, derived from measurements (three are those of functionals that match molecular beams, one of them RPBE), the mean absolute error was 0.41 eV (46% of the mean size) in rev-vdW-DF2, 0.50 (55%) in r²SCAN+rVV10, 0.35 (39%) in optB88-vdW and 0.16 (18%) in RPBE. On average rev-vdW-DF2 put the 7 from the gas 0.56 eV (77%) too low, the 5 splittings on the surface 0.29 eV (31%) too low and the 3 recombinations 0.28 eV (22%) too high. In rev-vdW-DF2, 29 differences between them of over 0.2 eV (0.87 on average) were 58% off, and 86% had the right sign. So rev-vdW-DF2 missed our pass mark (0.2 eV and 25%, with differences under 50% off and 85% right in sign). RPBE met it. Trends between faces are barely tested. No measured case had a halogen, a precursor or a large ligand, or was on Mo or a silicide.", "In all 26 whole reactions that were checked against tabulated enthalpies (of metal halides, carbonyls and RuO₄), all four methods put the way from the gaseous precursor to the film too far uphill, by a mean 1.6 to 1.9 eV a molecule (47% to 57% of the mean size). Their spread doesn't show this error, and how it's shared among the steps is unknown.", "A random 162 steps were searched again on PET-MAD alone, about three times as hard and from another seed. In rev-vdW-DF2 its top was over 0.1 eV lower (about 14% of a typical barrier) in 24, and that much higher in 11. Only 10 of the lower ones were converged saddles that lead to the products, and those were at most 0.5 eV lower.", "As a test of the program alone, VASP made r²SCAN+rVV10 single points on the same structures for 1099 steps of smaller fragments without spin. Its barriers differed from our DFT code's by a mean 0.004 eV (0.6% of their mean size), and by at most 0.03."], "outcome": "The top is a saddle that was converged on DFT's forces, with a negative curvature along its mode. DFT relaxations from its two sides gave the structures before and after it. Those could stop at 0.05 eV/Å, so either may be a shelf and no true minimum.", "top_above_the_reactants_eV": {"rev-vdW-DF2": 0.09, "r²SCAN+rVV10": 0.05, "optB88-vdW": 0.17, "RPBE": 0.39, "range": "0.34 eV, 194% of their mean size (0.12 eV without RPBE)"}, "reaction_energy_eV": {"rev-vdW-DF2": -0.04, "r²SCAN+rVV10": -0.07, "optB88-vdW": 0.03, "RPBE": 0.11, "range": "0.18 eV, of values near zero (0.10 eV without RPBE)", "signs": "differ, but only by RPBE's"}, "rates": {"about": "By transition-state theory, at kT/h over the highest in free energy of the top and the two sides, with no tunnelling, diffusion or count of equivalent paths. Where two fragments meet, a constant is per site, and is to be multiplied by both coverages. The adsorbate's atoms vibrate harmonically on a rigid slab, with imaginary modes and those under 50 cm⁻¹ raised to that, which understates the entropy of what is loosely bound.", "°C": [200, 300, 400], "forward": {"rev-vdW-DF2_zero_point_change_to_the_top_eV": -0.01, "rev-vdW-DF2_prefactor_over_the_top_at_300_°C_per_s": "1.7e+11", "log10_rate_constant_per_s": {"rev-vdW-DF2": [10.4, 10.5, 10.6], "r²SCAN+rVV10": [10.7, 10.8, 10.9], "optB88-vdW": [9.5, 9.8, 10.0], "RPBE": [7.2, 7.9, 8.4], "range": [3.5, 2.9, 2.5], "range_without_RPBE": [1.2, 1.0, 0.9]}}, "backward": {"rev-vdW-DF2_zero_point_change_to_the_top_eV": 0.0, "rev-vdW-DF2_prefactor_over_the_top_at_300_°C_per_s": "1.7e+12", "log10_rate_constant_per_s": {"rev-vdW-DF2": [10.9, 11.1, 11.3], "r²SCAN+rVV10": [11.0, 11.2, 11.4], "optB88-vdW": [10.8, 11.0, 11.2], "RPBE": [9.3, 9.8, 10.2], "range": [1.7, 1.4, 1.2], "range_without_RPBE": [0.2, 0.2, 0.2]}}}, "in_rev-vdW-DF2": {"apart": {"Al(CH3)2ClF*": "Cl to 1 Al; F to 1 Al", "Al(CH3)2F*": "Al to 4 Al and 1 Ru; C to 1 Al; F to 1 Al", "Cl*": "Cl to 1 Al"}, "along_the_path": {"before": {"eV_against_the_top_on_the_structures_mesh": -0.08, "parting_Al1–Cl10_Å": 2.62, "bonded": "Al to 4 Al and 1 Ru; C to 1 Al; Cl to 1 Al; F to 1 Al"}, "top": {"eV_against_the_top_on_the_structures_mesh": 0.0, "parting_Al1–Cl10_Å": 3.3, "bonded": "Al to 4 Al and 1 Ru; C to 1 Al; Cl to 1 Al; F to 1 Al"}, "after": {"eV_against_the_top_on_the_structures_mesh": -0.16, "parting_Al1–Cl10_Å": 4.73, "bonded": "Al to 4 Al and 1 Ru; C to 1 Al; Cl to 1 Al; F to 1 Al"}}, "at_the_top": {"bonds_to_the_slab_Å": {"Al1–Al(s)": [2.65, 2.7, 2.95, 2.96], "Al1–Ru(s)": [2.66], "C2–Al(s)": [2.33], "Cl10–Al(s)": [2.32], "F11–Al(s)": [1.83]}, "own_bonds_Å": {"Al1–C2": 2.08, "Al1–C6": 1.98, "Al1–F11": 1.88}, "bader_charge_e": -1.19, "bader_charges_e": {"Al1": 2.17, "C2": -0.87, "C6": -0.71, "Cl10": -0.85, "F11": -0.96}, "work_function_eV": {"clean": 3.36, "with_it": 3.96}, "d_band_centre_of_the_bonded_atoms_when_clean_eV": -1.24, "largest_move_of_a_slab_atom_Å": 0.4, "wavenumbers_cm-1": "29i 59 82 95 120 140 157 172 183 212 228 238 265 383 439 465 515 611 637 646 683 1183 1203 1376 1389 1394 1399 2898 2901 2950 2954 3008 3028", "structure_Å": "Al1 0.00 0.00 1.79; C2 0.49 -1.89 2.52; H3 -0.45 -2.24 2.97; H4 1.03 -2.81 2.21; H5 1.15 -1.49 3.30; C6 0.17 1.45 3.12; H7 -0.09 1.05 4.12; H8 1.17 1.90 3.20; H9 -0.55 2.27 2.93; Cl10 3.26 0.14 2.26; F11 -1.86 -0.26 1.93; Ru(s) 0.16 0.16 -0.86; Al(s) -2.10 -0.26 0.11; Al(s) 0.60 -2.02 0.19; Al(s) 2.39 0.59 0.15; Al(s) -0.28 2.35 0.05"}}, "run_times": ["a search for a fragment's poses with the learned potential PET-MAD (95 atoms): 497 s on 16 vCPUs (Intel Xeon).", "a search for a step's saddles with the learned potential PET-MAD (95 atoms): 1,846 s on 16 vCPUs (Intel Xeon).", "rev-vdW-DF2 search for a saddle and its ends in our DFT code, with the learned potential PET-MAD choosing the steps, 2 runs (95 atoms): 684 to 873 s each on 16 vCPUs (AMD EPYC, Intel Xeon).", "rev-vdW-DF2 relaxation of a slab in our DFT code (84 atoms): 28 s on 16 vCPUs (AMD EPYC).", "rev-vdW-DF2 single point on a slab in our DFT code, with a search for lower electronic states, 3 runs (84 to 95 atoms): 19 to 502 s each on 16 vCPUs (AMD EPYC, Intel Xeon).", "r²SCAN+rVV10 single point on a slab in our DFT code, with a search for lower electronic states, 2 runs (84 to 95 atoms): 89 to 117 s each on 16 vCPUs (AMD EPYC).", "optB88-vdW single point on a slab in our DFT code, with a search for lower electronic states, 2 runs (84 to 95 atoms): 42 to 143 s each on 16 vCPUs (AMD EPYC, Intel Xeon).", "RPBE single point on a slab in our DFT code, with a search for lower electronic states, 2 runs (84 to 95 atoms): 21 to 54 s each on 16 vCPUs (AMD EPYC, Intel Xeon).", "searches for saddles and their ends with a learned potential, and not DFT (95 atoms): 36 s on one shared H100.", "rev-vdW-DF2 force constants of an adsorbate by finite differences in our DFT code, 2 runs (95 atoms): 499 to 1,557 s each on 16 vCPUs (AMD EPYC, Intel Xeon)."]}